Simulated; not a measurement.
{"material": "amorphous Si₃N₄ on SiGe", "family": "amorphous insulators on silicon, germanium and other cubic channels", "design": {"channel": "SiGe", "host": "Si", "guest": null, "share": 0.3, "nitrogen": 1}, "what": "one periodic stack of amorphous Si₃N₄ and SiGe(001), with two interfaces", "formula": "Ge44N104Si114", "method": "A stack is periodic, with two abrupt interfaces on SiGe(001), and has no native oxide, interlayer, hydrogen or fixed charge. The insulator has just enough extra anions to take the electrons of the faces' cut bonds. The channel is an unstrained, ordered cell of eight atoms, and not a random alloy. The insulator was melted and quenched between the faces by the learned potential PET-MAD, with every mass set to 25 u, under restraints that keep the channel whole, its back bonds free of anions, the anions apart and the film unpolarised. Then r²SCAN relaxed it for up to about eight steps at one k-point, with the channel's inner planes held, and lined up the two sides by the potentials at their atoms. The insulator's edges are medians over 4 cells of the glass alone, which PET-MAD quenched and r²SCAN relaxed. They are from PBE0 with 1/ε∞ of exact exchange, in one snapshot of PET-MAD's zero-point and 300 K vibrations. The channel's edges are HSE06's at r²SCAN's lattice, with the valence edge raised as spin–orbit coupling raises r²SCAN's. The code is our DFT code, but for the channel's lattice and spin–orbit shift and the glass's ε∞, which are VASP's.", "check_against_measurements": {"summary": "This method failed its check, against internal photoemission from one group on 12 channels and photoemission from seven groups on silicon. Between channels, a change in the insulator's conduction edge over the channel's valence edge was 0.68 eV off (root mean square), where 0.5 was allowed and predicting no change gives 0.70. A change of insulator was 0.69 eV off for electrons, against 0.64, and 0.87 for holes, against 0.92. Without silica, both were about twice as far off as predicting no change. Against internal photoemission, the conduction edges of insulators other than silica lay 0.5 eV too low on silicon, on average, and 0.5 eV too high on germanium. Barriers for holes were 0.7 eV too high on average, and Al₂O₃'s and HfO₂'s on silicon 0.9 to 2.3 eV too high. Nine of the alloy channels weren't compared, SiGe among them. The channel's gap, which the barrier for electrons subtracts, is unchecked, as are the density, the permittivity and the bonds.", "properties": {}}, "caveats": ["The potential feels no long-range field, and it sets where the ions near the interface end up, and so the interface's dipole. Melting eight pairs again in r²SCAN moved their mean barriers by up to 0.7 eV, and the standard errors leave that out.", "A stack has a gap if r²SCAN gives it over 0.3 eV at its one k-point. The others are averaged in, and the mean is unsound if they are the majority.", "By our own rule, a cell is partly crystallised if its cations' strongest Bragg peak is over half a perfect crystal's. Glassy ones have 0.15 to 0.4 of it, and some lie between.", "The hybrid's gaps of these glasses can miss those of real films by about 2 eV either way. Silica's is 9.9 eV against a measured 8.9 (Afanas'ev and Stesmans, 2000)."], "this_stack": {"electron_barrier_ev": null, "hole_barrier_ev": null, "r2scan_gap_at_one_k_point_ev": 0.146}, "mean_of_all_stacks": {"electron_barrier_ev": null, "hole_barrier_ev": null, "percent_with_a_gap": 20.0}, "partly_crystallised": false, "strongest_bragg_peak_of_the_cations": 0.204, "mean_atom_of_the_channel_faces": {"bonds_to_insulator_anions": 1.75, "bonds_to_insulator_cations": 0.25, "bonds_along_the_face": 0.125, "share_with_under_four_bonds": 0.312}, "largest_force_left_ev_angstrom": 0.098, "quench_ps": 13.8, "structure_from_learned_potential": {"lattice_angstrom": [[11.106, 0.0, 0.0], [0.0, 11.106, 0.0], [0.0, 0.0, 31.825]], "sites_fractional": [["Si", 0.9907, 0.9721, 0.4342], ["Ge", 0.2829, 0.2506, 0.4207], ["Si", 0.9631, 0.459, 0.4384], ["Ge", 0.2751, 0.7987, 0.4277], ["Si", 0.4675, 0.004, 0.4352], ["Ge", 0.7775, 0.2951, 0.4369], ["Si", 0.473, 0.4851, 0.4355], ["Ge", 0.7596, 0.7836, 0.4544], ["Si", 0.1151, 0.3708, 0.3933], ["Ge", 0.3933, 0.116, 0.3779], ["Si", 0.113, 0.872, 0.386], ["Ge", 0.3793, 0.6308, 0.3895], ["Si", 0.6236, 0.386, 0.3935], ["Ge", 0.8741, 0.1258, 0.3978], ["Si", 0.612, 0.8759, 0.4003], ["Ge", 0.866, 0.625, 0.4009], ["Si", 0.9987, 0.2446, 0.35], ["Ge", 0.2417, 0.9974, 0.345], ["Si", 0.9927, 0.7379, 0.3497], ["Ge", 0.2412, 0.5028, 0.3499], ["Si", 0.515, 0.2602, 0.3463], ["Ge", 0.7414, 0.9994, 0.3535], ["Si", 0.5101, 0.751, 0.3495], ["Ge", 0.7475, 0.5074, 0.3502], ["Si", 0.1223, 0.125, 0.3054], ["Ge", 0.3778, 0.375, 0.3054], ["Si", 0.1223, 0.625, 0.3054], ["Ge", 0.3778, 0.875, 0.3054], ["Si", 0.6223, 0.125, 0.3054], ["Ge", 0.8778, 0.375, 0.3054], ["Si", 0.6223, 0.625, 0.3054], ["Ge", 0.8778, 0.875, 0.3054], ["Si", 0.0027, 0.0, 0.2617], ["Ge", 0.2472, 0.25, 0.2617], ["Si", 0.0027, 0.5, 0.2617], ["Ge", 0.2472, 0.75, 0.2617], ["Si", 0.5027, 0.0, 0.2617], ["Ge", 0.7472, 0.25, 0.2617], ["Si", 0.5027, 0.5, 0.2617], ["Ge", 0.7472, 0.75, 0.2617], ["Si", 0.1223, 0.375, 0.2181], ["Ge", 0.3778, 0.125, 0.2181], ["Si", 0.1223, 0.875, 0.2181], ["Ge", 0.3778, 0.625, 0.2181], ["Si", 0.6223, 0.375, 0.2181], ["Ge", 0.8778, 0.125, 0.2181], ["Si", 0.6223, 0.875, 0.2181], ["Ge", 0.8778, 0.625, 0.2181], ["Si", 0.0027, 0.25, 0.1745], ["Ge", 0.2472, 0.0, 0.1745], ["Si", 0.0027, 0.75, 0.1745], ["Ge", 0.2472, 0.5, 0.1745], ["Si", 0.5027, 0.25, 0.1745], ["Ge", 0.7472, 0.0, 0.1745], ["Si", 0.5027, 0.75, 0.1745], ["Ge", 0.7472, 0.5, 0.1745], ["Si", 0.1223, 0.125, 0.1309], ["Ge", 0.3778, 0.375, 0.1309], ["Si", 0.1223, 0.625, 0.1309], ["Ge", 0.3778, 0.875, 0.1309], ["Si", 0.6223, 0.125, 0.1309], ["Ge", 0.8778, 0.375, 0.1309], ["Si", 0.6223, 0.625, 0.1309], ["Ge", 0.8778, 0.875, 0.1309], ["Si", 0.013, 0.9973, 0.0854], ["Ge", 0.2593, 0.2417, 0.0846], ["Si", 0.009, 0.5, 0.0885], ["Ge", 0.2483, 0.7498, 0.0891], ["Si", 0.5198, 0.9952, 0.0805], ["Ge", 0.755, 0.2424, 0.0879], ["Si", 0.5109, 0.4972, 0.0857], ["Ge", 0.7584, 0.741, 0.0827], ["Si", 0.139, 0.3847, 0.0472], ["Ge", 0.4038, 0.135, 0.0344], ["Si", 0.1336, 0.8689, 0.0418], ["Ge", 0.3983, 0.648, 0.0467], ["Si", 0.6342, 0.364, 0.0434], ["Ge", 0.9121, 0.1476, 0.0432], ["Si", 0.6529, 0.8523, 0.0282], ["Ge", 0.9101, 0.6258, 0.0384], ["Si", 0.0212, 0.2998, 0.9952], ["Ge", 0.3138, 0.9482, 0.0139], ["Si", 0.0286, 0.6789, 0.9688], ["Ge", 0.2691, 0.5186, 0.0079], ["Si", 0.5612, 0.2347, 0.9883], ["Ge", 0.7731, 0.0519, 0.9972], ["Si", 0.4662, 0.7956, 0.9957], ["Ge", 0.7785, 0.4751, 0.002], ["Si", 0.847, 0.239, 0.7171], ["N", 0.6685, 0.1406, 0.9705], ["N", 0.0796, 0.9987, 0.4786], ["Si", 0.6062, 0.1289, 0.6856], ["N", 0.4162, 0.1161, 0.763], ["Si", 0.108, 0.1931, 0.9145], ["Si", 0.2554, 0.5193, 0.9288], ["Si", 0.7814, 0.6453, 0.7967], ["Si", 0.4506, 0.2585, 0.75], ["N", 0.2684, 0.9589, 0.5335], ["Si", 0.763, 0.7077, 0.7225], ["N", 0.3928, 0.6141, 0.815], ["N", 0.6878, 0.7001, 0.8978], ["N", 0.8804, 0.6646, 0.9478], ["Si", 0.4585, 0.9757, 0.7425], ["Si", 0.1767, 0.3334, 0.7633], ["Si", 0.167, 0.2363, 0.578], ["N", 0.0795, 0.1, 0.5785], ["N", 0.9042, 0.8665, 0.4625], ["N", 0.0664, 0.7336, 0.7117], ["N", 0.1562, 0.5899, 0.9598], ["N", 0.5367, 0.5456, 0.5593], ["N", 0.2808, 0.8086, 0.8079], ["N", 0.6692, 0.8975, 0.8454], ["Si", 0.5301, 0.2719, 0.8354], ["Si", 0.6577, 0.8826, 0.7935], ["Si", 0.6485, 0.7008, 0.6315], ["N", 0.7856, 0.3723, 0.736], ["N", 0.5462, 0.0894, 0.4655], ["Si", 0.3322, 0.0923, 0.8617], ["N", 0.4985, 0.6652, 0.6326], ["Si", 0.6246, 0.471, 0.5976], ["Si", 0.0511, 0.6759, 0.6623], ["Si", 0.2152, 0.9094, 0.8411], ["Si", 0.6402, 0.4304, 0.7634], ["N", 0.0777, 0.9901, 0.7017], ["N", 0.2978, 0.9525, 0.885], ["N", 0.9228, 0.1412, 0.8328], ["Si", 0.8965, 0.0482, 0.7897], ["N", 0.169, 0.33, 0.6248], ["Si", 0.2674, 0.0776, 0.7643], ["N", 0.9799, 0.9022, 0.779], ["N", 0.8349, 0.166, 0.5877], ["N", 0.8302, 0.4822, 0.8909], ["N", 0.3098, 0.5257, 0.6014], ["N", 0.3563, 0.7049, 0.5479], ["N", 0.8611, 0.7266, 0.834], ["N", 0.4862, 0.1245, 0.8505], ["Si", 0.8565, 0.3217, 0.5877], ["Si", 0.7646, 0.4205, 0.8455], ["N", 0.7443, 0.5176, 0.5071], ["Si", 0.4328, 0.2147, 0.5702], ["N", 0.2747, 0.4886, 0.4988], ["Si", 0.7654, 0.5883, 0.9233], ["Si", 0.0009, 0.2889, 0.8347], ["Si", 0.6771, 0.1787, 0.5897], ["Si", 0.4007, 0.5083, 0.8546], ["Si", 0.5247, 0.4572, 0.94], ["N", 0.1464, 0.318, 0.8155], ["N", 0.4644, 0.781, 0.8677], ["Si", 0.9038, 0.4495, 0.7623], ["Si", 0.101, 0.6037, 0.7458], ["N", 0.2597, 0.1848, 0.4733], ["Si", 0.2532, 0.8071, 0.5258], ["N", 0.603, 0.4365, 0.649], ["Si", 0.1683, 0.5645, 0.6102], ["N", 0.3854, 0.3619, 0.4448], ["N", 0.7676, 0.8852, 0.9888], ["N", 0.0587, 0.4471, 0.7459], ["Si", 0.7888, 0.8022, 0.5568], ["N", 0.8634, 0.6038, 0.7516], ["Si", 0.5942, 0.0175, 0.8751], ["N", 0.9833, 0.2594, 0.6846], ["N", 0.4489, 0.7567, 0.9436], ["Si", 0.7373, 0.9888, 0.7213], ["N", 0.8992, 0.6614, 0.5613], ["Si", 0.4214, 0.8807, 0.9075], ["N", 0.894, 0.3791, 0.5399], ["Si", 0.429, 0.7755, 0.8171], ["N", 0.2455, 0.2027, 0.886], ["Si", 0.0412, 0.3781, 0.6537], ["Si", 0.2484, 0.3358, 0.8577], ["N", 0.0992, 0.5267, 0.6586], ["N", 0.5031, 0.8758, 0.7818], ["N", 0.5692, 0.1337, 0.556], ["N", 0.2587, 0.5978, 0.7458], ["N", 0.3993, 0.3571, 0.8426], ["N", 0.1235, 0.7152, 0.6158], ["Si", 0.9993, 0.8724, 0.7261], ["Si", 0.3166, 0.4037, 0.6336], ["N", 0.554, 0.3053, 0.939], ["N", 0.1178, 0.231, 0.9645], ["N", 0.5243, 0.9799, 0.9187], ["N", 0.607, 0.1787, 0.6357], ["Si", 0.5378, 0.5538, 0.6783], ["Si", 0.9135, 0.3727, 0.9182], ["N", 0.5318, 0.5107, 0.7327], ["N", 0.3277, 0.3599, 0.7535], ["N", 0.6947, 0.3431, 0.5759], ["Si", 0.9918, 0.8982, 0.5083], ["N", 0.6626, 0.5261, 0.9586], ["N", 0.7016, 0.7508, 0.7696], ["Si", 0.6797, 0.2325, 0.9115], ["N", 0.6556, 0.3204, 0.8623], ["Si", 0.9367, 0.0379, 0.5882], ["Si", 0.3567, 0.6174, 0.5003], ["Si", 0.0012, 0.7823, 0.8171], ["Si", 0.5342, 0.6906, 0.9026], ["N", 0.0109, 0.5144, 0.4869], ["N", 0.8592, 0.8831, 0.9033], ["N", 0.2529, 0.9579, 0.6312], ["Si", 0.6176, 0.6063, 0.5159], ["N", 0.9208, 0.4032, 0.9718], ["N", 0.9028, 0.6876, 0.6491], ["N", 0.5809, 0.9869, 0.7076], ["N", 0.3702, 0.4752, 0.9602], ["Si", 0.8651, 0.5752, 0.6151], ["N", 0.3237, 0.9544, 0.4472], ["Si", 0.7444, 0.3695, 0.523], ["N", 0.7503, 0.9963, 0.7743], ["Si", 0.8694, 0.1204, 0.8855], ["Si", 0.0502, 0.1411, 0.7152], ["N", 0.0269, 0.8329, 0.9537], ["N", 0.9127, 0.4235, 0.6234], ["Si", 0.2516, 0.6633, 0.7955], ["N", 0.5649, 0.3065, 0.7824], ["Si", 0.7685, 0.8058, 0.8702], ["N", 0.0121, 0.066, 0.9066], ["Si", 0.8641, 0.8204, 0.9531], ["N", 0.728, 0.8197, 0.6087], ["N", 0.0354, 0.3171, 0.8878], ["N", 0.755, 0.1277, 0.6983], ["N", 0.6942, 0.2676, 0.4893], ["N", 0.7214, 0.5852, 0.6036], ["Si", 0.2346, 0.0354, 0.4853], ["N", 0.4433, 0.2841, 0.522], ["N", 0.4263, 0.3145, 0.6123], ["N", 0.5094, 0.2419, 0.7005], ["N", 0.8976, 0.3903, 0.8141], ["Si", 0.2239, 0.0205, 0.5841], ["N", 0.8838, 0.928, 0.5464], ["N", 0.24, 0.046, 0.8161], ["Si", 0.2207, 0.9623, 0.6804], ["Si", 0.3699, 0.4917, 0.7307], ["N", 0.3074, 0.9607, 0.7245], ["N", 0.6967, 0.7519, 0.5138], ["N", 0.0764, 0.8556, 0.8578], ["Si", 0.0139, 0.9113, 0.9047], ["N", 0.3794, 0.469, 0.6776], ["N", 0.502, 0.5405, 0.8939], ["N", 0.0962, 0.5514, 0.5626], ["N", 0.9323, 0.1432, 0.7491], ["N", 0.092, 0.6673, 0.7958], ["N", 0.2725, 0.7319, 0.4788], ["N", 0.0935, 0.7981, 0.5312], ["N", 0.1731, 0.3237, 0.5339], ["N", 0.8339, 0.2463, 0.9153], ["Si", 0.8967, 0.5313, 0.5244], ["Si", 0.5253, 0.3058, 0.6526], ["Si", 0.3119, 0.3266, 0.4981], ["N", 0.6655, 0.6668, 0.6839], ["Si", 0.1362, 0.4672, 0.5205], ["Si", 0.5605, 0.1889, 0.5033], ["N", 0.8305, 0.8581, 0.7024], ["N", 0.2967, 0.1528, 0.5772], ["N", 0.9356, 0.9497, 0.6295], ["N", 0.1757, 0.1873, 0.7405], ["Si", 0.0518, 0.7, 0.5678], ["N", 0.2513, 0.4879, 0.8778], ["Si", 0.85, 0.8417, 0.6448], ["N", 0.6987, 0.5153, 0.8074], ["N", 0.5019, 0.5862, 0.4781], ["N", 0.7162, 0.0979, 0.8847], ["Si", 0.4228, 0.6217, 0.5876]]}, "structure_after_r2scan": {"lattice_angstrom": [[11.106, 0.0, 0.0], [0.0, 11.106, 0.0], [0.0, 0.0, 31.825]], "sites_fractional": [["Si", 0.9792, 0.9707, 0.4372], ["Ge", 0.2737, 0.2482, 0.4243], ["Si", 0.9514, 0.4549, 0.441], ["Ge", 0.2633, 0.7963, 0.4299], ["Si", 0.4517, 0.0048, 0.438], ["Ge", 0.7663, 0.2923, 0.4397], ["Si", 0.4613, 0.4838, 0.4377], ["Ge", 0.7462, 0.784, 0.4577], ["Si", 0.1077, 0.3716, 0.3943], ["Ge", 0.3818, 0.1169, 0.3787], ["Si", 0.1041, 0.8716, 0.3886], ["Ge", 0.3714, 0.6325, 0.3911], ["Si", 0.6156, 0.3845, 0.3955], ["Ge", 0.8678, 0.1257, 0.3997], ["Si", 0.6029, 0.8782, 0.4004], ["Ge", 0.8607, 0.6217, 0.401], ["Si", 0.9954, 0.2426, 0.3508], ["Ge", 0.2359, 0.992, 0.3456], ["Si", 0.9897, 0.7373, 0.3502], ["Ge", 0.2386, 0.4999, 0.3509], ["Si", 0.5105, 0.2562, 0.3477], ["Ge", 0.7398, 0.9978, 0.3541], ["Si", 0.5053, 0.7485, 0.35], ["Ge", 0.7422, 0.5028, 0.3506], ["Si", 0.1223, 0.125, 0.3054], ["Ge", 0.3778, 0.375, 0.3054], ["Si", 0.1223, 0.625, 0.3054], ["Ge", 0.3778, 0.875, 0.3054], ["Si", 0.6223, 0.125, 0.3054], ["Ge", 0.8778, 0.375, 0.3054], ["Si", 0.6223, 0.625, 0.3054], ["Ge", 0.8778, 0.875, 0.3054], ["Si", 0.0027, 0.0, 0.2617], ["Ge", 0.2472, 0.25, 0.2617], ["Si", 0.0027, 0.5, 0.2617], ["Ge", 0.2472, 0.75, 0.2617], ["Si", 0.5027, 0.0, 0.2617], ["Ge", 0.7472, 0.25, 0.2617], ["Si", 0.5027, 0.5, 0.2617], ["Ge", 0.7472, 0.75, 0.2617], ["Si", 0.1223, 0.375, 0.2181], ["Ge", 0.3778, 0.125, 0.2181], ["Si", 0.1223, 0.875, 0.2181], ["Ge", 0.3778, 0.625, 0.2181], ["Si", 0.6223, 0.375, 0.2181], ["Ge", 0.8778, 0.125, 0.2181], ["Si", 0.6223, 0.875, 0.2181], ["Ge", 0.8778, 0.625, 0.2181], ["Si", 0.0027, 0.25, 0.1745], ["Ge", 0.2472, 0.0, 0.1745], ["Si", 0.0027, 0.75, 0.1745], ["Ge", 0.2472, 0.5, 0.1745], ["Si", 0.5027, 0.25, 0.1745], ["Ge", 0.7472, 0.0, 0.1745], ["Si", 0.5027, 0.75, 0.1745], ["Ge", 0.7472, 0.5, 0.1745], ["Si", 0.1223, 0.125, 0.1309], ["Ge", 0.3778, 0.375, 0.1309], ["Si", 0.1223, 0.625, 0.1309], ["Ge", 0.3778, 0.875, 0.1309], ["Si", 0.6223, 0.125, 0.1309], ["Ge", 0.8778, 0.375, 0.1309], ["Si", 0.6223, 0.625, 0.1309], ["Ge", 0.8778, 0.875, 0.1309], ["Si", 0.0104, 0.998, 0.0859], ["Ge", 0.2541, 0.2426, 0.0864], ["Si", 0.0057, 0.5015, 0.0897], ["Ge", 0.247, 0.751, 0.0899], ["Si", 0.5153, 0.9947, 0.0816], ["Ge", 0.7523, 0.2428, 0.0885], ["Si", 0.5079, 0.4977, 0.0869], ["Ge", 0.7537, 0.742, 0.0834], ["Si", 0.1315, 0.3824, 0.0493], ["Ge", 0.385, 0.131, 0.0365], ["Si", 0.1192, 0.8594, 0.0426], ["Ge", 0.3926, 0.6437, 0.0479], ["Si", 0.624, 0.3608, 0.0452], ["Ge", 0.9094, 0.1496, 0.0442], ["Si", 0.6372, 0.8525, 0.0305], ["Ge", 0.8995, 0.6217, 0.04], ["Si", 0.0101, 0.3006, 0.9982], ["Ge", 0.299, 0.9411, 0.0186], ["Si", 0.0092, 0.6705, 0.9726], ["Ge", 0.2582, 0.5164, 0.0115], ["Si", 0.5442, 0.2239, 0.9945], ["Ge", 0.7709, 0.0514, 0.9979], ["Si", 0.4529, 0.7922, 0.9978], ["Ge", 0.7651, 0.4723, 0.0046], ["Si", 0.8244, 0.233, 0.7195], ["N", 0.6251, 0.0988, 0.9929], ["N", 0.0667, 0.9951, 0.482], ["Si", 0.5841, 0.1216, 0.6878], ["N", 0.3926, 0.1105, 0.7657], ["Si", 0.087, 0.1876, 0.9172], ["Si", 0.2352, 0.506, 0.9328], ["Si", 0.7569, 0.6409, 0.7994], ["Si", 0.4266, 0.2522, 0.7513], ["N", 0.2519, 0.9536, 0.5367], ["Si", 0.7387, 0.704, 0.7253], ["N", 0.3661, 0.6069, 0.8195], ["N", 0.6649, 0.6944, 0.9013], ["N", 0.858, 0.657, 0.9513], ["Si", 0.4348, 0.9693, 0.7454], ["Si", 0.1531, 0.3276, 0.7656], ["Si", 0.1494, 0.2304, 0.5809], ["N", 0.0619, 0.0946, 0.5824], ["N", 0.889, 0.8684, 0.4658], ["N", 0.0431, 0.7273, 0.7153], ["N", 0.1423, 0.583, 0.9649], ["N", 0.5203, 0.5425, 0.5623], ["N", 0.2564, 0.8009, 0.8121], ["N", 0.6462, 0.8937, 0.8492], ["Si", 0.5055, 0.2647, 0.8361], ["Si", 0.6325, 0.8785, 0.797], ["Si", 0.6281, 0.6964, 0.6342], ["N", 0.7619, 0.3659, 0.7393], ["N", 0.5287, 0.0891, 0.4687], ["Si", 0.3095, 0.0851, 0.8643], ["N", 0.4783, 0.6589, 0.6351], ["Si", 0.6068, 0.4673, 0.6005], ["Si", 0.0303, 0.6706, 0.6652], ["Si", 0.1911, 0.9041, 0.8439], ["Si", 0.6173, 0.4245, 0.7652], ["N", 0.0547, 0.9831, 0.7058], ["N", 0.2746, 0.9451, 0.888], ["N", 0.8966, 0.1329, 0.837], ["Si", 0.8712, 0.042, 0.7927], ["N", 0.1494, 0.3234, 0.6283], ["Si", 0.2436, 0.0712, 0.7669], ["N", 0.9546, 0.896, 0.7824], ["N", 0.818, 0.1625, 0.591], ["N", 0.8057, 0.4737, 0.8939], ["N", 0.2909, 0.5209, 0.6045], ["N", 0.3377, 0.6997, 0.5501], ["N", 0.8372, 0.72, 0.8374], ["N", 0.4643, 0.1191, 0.8538], ["Si", 0.8391, 0.318, 0.5905], ["Si", 0.7438, 0.4173, 0.8469], ["N", 0.7273, 0.5148, 0.5108], ["Si", 0.4147, 0.2096, 0.5732], ["N", 0.2581, 0.4842, 0.5012], ["Si", 0.7433, 0.5823, 0.9261], ["Si", 0.9765, 0.2804, 0.8372], ["Si", 0.6601, 0.1757, 0.5921], ["Si", 0.3772, 0.4996, 0.8581], ["Si", 0.5075, 0.4466, 0.9437], ["N", 0.1224, 0.3101, 0.8182], ["N", 0.4436, 0.7732, 0.8706], ["Si", 0.8807, 0.4443, 0.7646], ["Si", 0.078, 0.5981, 0.7487], ["N", 0.2459, 0.1817, 0.4765], ["Si", 0.2358, 0.8022, 0.5278], ["N", 0.5823, 0.4315, 0.652], ["Si", 0.1495, 0.5609, 0.613], ["N", 0.3745, 0.36, 0.4483], ["N", 0.7585, 0.8824, 0.9943], ["N", 0.0352, 0.4419, 0.7494], ["Si", 0.7714, 0.7985, 0.5599], ["N", 0.8387, 0.5988, 0.7546], ["Si", 0.5698, 0.0125, 0.879], ["N", 0.9613, 0.2551, 0.6881], ["N", 0.4266, 0.7495, 0.9464], ["Si", 0.7141, 0.9825, 0.7246], ["N", 0.8806, 0.6569, 0.5647], ["Si", 0.3993, 0.8729, 0.91], ["N", 0.8771, 0.3771, 0.5434], ["Si", 0.4046, 0.7686, 0.8202], ["N", 0.2234, 0.1958, 0.8887], ["Si", 0.0214, 0.3731, 0.6563], ["Si", 0.2257, 0.3273, 0.8597], ["N", 0.0798, 0.5215, 0.6618], ["N", 0.478, 0.8717, 0.7859], ["N", 0.5518, 0.1305, 0.5589], ["N", 0.2352, 0.5908, 0.7498], ["N", 0.3766, 0.3491, 0.8453], ["N", 0.1026, 0.7104, 0.619], ["Si", 0.9745, 0.8657, 0.7292], ["Si", 0.296, 0.3982, 0.6363], ["N", 0.5463, 0.292, 0.9443], ["N", 0.1045, 0.2338, 0.9661], ["N", 0.5, 0.9731, 0.9224], ["N", 0.5911, 0.1744, 0.6385], ["Si", 0.5139, 0.5485, 0.6804], ["Si", 0.8915, 0.366, 0.9212], ["N", 0.5086, 0.5051, 0.7354], ["N", 0.3043, 0.3538, 0.7558], ["N", 0.6778, 0.3391, 0.5792], ["Si", 0.9766, 0.8963, 0.5114], ["N", 0.6428, 0.5191, 0.9621], ["N", 0.6773, 0.747, 0.7729], ["Si", 0.6581, 0.2365, 0.9089], ["N", 0.6326, 0.3166, 0.8627], ["Si", 0.9186, 0.0335, 0.5917], ["Si", 0.3393, 0.6138, 0.502], ["Si", 0.977, 0.7764, 0.82], ["Si", 0.511, 0.6812, 0.9055], ["N", 0.9955, 0.5109, 0.49], ["N", 0.8363, 0.8779, 0.9067], ["N", 0.2301, 0.9516, 0.6345], ["Si", 0.6007, 0.6036, 0.5184], ["N", 0.9052, 0.3999, 0.9746], ["N", 0.8823, 0.6839, 0.6523], ["N", 0.558, 0.9811, 0.711], ["N", 0.3531, 0.4632, 0.9638], ["Si", 0.8474, 0.5725, 0.6172], ["N", 0.3124, 0.9499, 0.4512], ["Si", 0.7283, 0.3667, 0.5258], ["N", 0.7251, 0.9919, 0.7778], ["Si", 0.8464, 0.1133, 0.8904], ["Si", 0.0264, 0.1348, 0.7182], ["N", 0.0072, 0.8231, 0.9558], ["N", 0.8927, 0.4196, 0.6269], ["Si", 0.2267, 0.6563, 0.7991], ["N", 0.5409, 0.3005, 0.7841], ["Si", 0.7452, 0.8, 0.8733], ["N", 0.9885, 0.0601, 0.9119], ["Si", 0.8443, 0.8133, 0.9562], ["N", 0.7082, 0.8154, 0.6117], ["N", 0.009, 0.3074, 0.8903], ["N", 0.7316, 0.1213, 0.7022], ["N", 0.68, 0.2639, 0.4924], ["N", 0.7029, 0.5806, 0.6078], ["Si", 0.2214, 0.031, 0.4881], ["N", 0.4276, 0.282, 0.5259], ["N", 0.4054, 0.3073, 0.6159], ["N", 0.4871, 0.2346, 0.7024], ["N", 0.8748, 0.3836, 0.8166], ["Si", 0.206, 0.0146, 0.5868], ["N", 0.869, 0.9224, 0.5505], ["N", 0.2184, 0.0401, 0.8191], ["Si", 0.1967, 0.9548, 0.6836], ["Si", 0.3463, 0.4868, 0.7334], ["N", 0.2837, 0.9536, 0.7279], ["N", 0.6816, 0.7488, 0.5168], ["N", 0.0525, 0.8502, 0.8607], ["Si", 0.9921, 0.9046, 0.9078], ["N", 0.3566, 0.4658, 0.6805], ["N", 0.4805, 0.53, 0.8974], ["N", 0.0789, 0.5477, 0.5653], ["N", 0.9091, 0.1389, 0.7529], ["N", 0.068, 0.6604, 0.7993], ["N", 0.255, 0.7279, 0.4808], ["N", 0.0762, 0.7944, 0.5342], ["N", 0.1591, 0.3209, 0.5377], ["N", 0.8081, 0.2403, 0.9209], ["Si", 0.88, 0.5277, 0.527], ["Si", 0.5075, 0.2996, 0.6548], ["Si", 0.2972, 0.3239, 0.5013], ["N", 0.6408, 0.664, 0.6872], ["Si", 0.1197, 0.463, 0.5232], ["Si", 0.5447, 0.1877, 0.5064], ["N", 0.808, 0.8523, 0.7061], ["N", 0.2792, 0.1466, 0.5805], ["N", 0.9121, 0.9505, 0.6345], ["N", 0.1518, 0.1807, 0.7436], ["Si", 0.034, 0.6957, 0.5703], ["N", 0.2295, 0.4767, 0.8817], ["Si", 0.8294, 0.838, 0.6476], ["N", 0.6748, 0.5105, 0.8099], ["N", 0.4854, 0.5831, 0.4811], ["N", 0.6911, 0.0927, 0.8913], ["Si", 0.4036, 0.6159, 0.5896]]}, "definitions": "The barrier for holes is the channel's valence edge less the insulator's, and that for electrons is the insulator's conduction edge less the channel's. By our own rule, the glass's valence edge passes over one filled level for every 20 anions, which in oxides usually puts it 0.2 to 0.7 eV under the highest, and with nitrogen can put it further. Its conduction edge passes over up to as many empty levels that are spread over fewer than ten atoms.", "notes_on_the_results": {"why_null": "Most of this design's stacks have no gap, so charge can cross their interfaces and pin the line-up. The mean barriers are left null, as are those of each stack with no gap."}, "run_times": ["r²SCAN and HSE06 on the channel's crystal in our DFT code (8 atoms): 40 s on 16 vCPUs (AMD EPYC).", "melt, quench and vibrations of the glass with PET-MAD, 6 runs (133 atoms): 1,193 to 2,616 s each on 4 vCPUs (AMD EPYC, Intel Xeon).", "r²SCAN relaxation of the glass in our DFT code, 4 runs (133 atoms): 79 to 290 s each on 16 vCPUs (AMD EPYC, Intel Xeon).", "levels of the glass in our DFT code, once with HSE06 and twice with dielectric-dependent PBE0, 4 runs (133 atoms): 159 to 554 s each on 16 vCPUs (AMD EPYC).", "r²SCAN relaxation of the glass in our DFT code, with no result, 2 runs: 426 to 489 s each on 16 vCPUs (AMD EPYC, Intel Xeon).", "melt and quench of the insulator on the channel with PET-MAD, 10 runs (262 atoms): 524 to 1,491 s each on 16 vCPUs (AMD EPYC, Intel Xeon).", "r²SCAN relaxation of the stack in our DFT code, 10 runs (262 atoms): 174 to 521 s each on 16 vCPUs (Intel Xeon)."]}